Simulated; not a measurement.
{"formula": "Na3Li3CdCl8", "space_group": "R-3m", "property": "relaxed structure and formation energy", "method": {"name": "r²SCAN", "program": "dft", "known_error": "On oxides and halides in our tests, it missed measured formation enthalpies by 0.07 eV per atom and volumes by 1% on average. Its competing phases and elements may have used any of our builds. Put on one zero, their energies agreed within 0.13 meV per atom in nine of ten, but about one magnetic run in fifty ended in another state."}, "notes": ["A learned potential took the relaxation's first steps, and DFT finished it. No distortion of lower symmetry was looked for, except any that an order of spins or orbitals brings, so the crystal may be unstable against one.", "The hull is built from a list of measured and predicted phases of these elements, in the same method. Most of those were relaxed by a learned potential and then loosely by DFT, which in a few left the potential's cell as it was.", "A label such as Cl1 counts that element's sites, in the structure's order.", "The formation energy is relative to bcc Na, bcc Li, hcp Cd and Cl₂ molecules.", "Our list of phases has no other structure of this formula, so none was compared.", "The gap of a halide in r²SCAN is typically 25 to 35% too narrow, by our tests."], "structure": {"cell": {"a": 7.547, "c": 19.084}, "sites": [["Na", "9d", 0.5, 0, 0.5], ["Li", "9e", 0.5, 0, 0], ["Cd", "3a", 0, 0, 0], ["Cl", "6c", 0, 0, 0.2568], ["Cl", "18h", 0.1658, 0.8342, 0.5902]], "relaxed_in": "r²SCAN", "before_relaxation": {"source": "a calculated one from the Alexandria database", "space_group": "R-3m", "cell": {"a": 7.628, "c": 19.348}, "sites": [["Na", "9d", 0.5, 0, 0.5], ["Li", "9e", 0.5, 0, 0], ["Cd", "3a", 0, 0, 0], ["Cl", "6c", 0, 0, 0.257], ["Cl", "18h", 0.1657, 0.8343, 0.5909]]}}, "values": {"formation_energy_eV_per_atom": -1.935, "energy_above_hull_meV_per_atom": 12, "cohesive_energy_eV_per_atom": 3.23, "band_gap_eV": 4.87, "gap_is_direct": true, "least_direct_gap_eV": 4.87, "density_g_per_cm3": 2.57, "volume_Å3_per_atom": 20.92, "magnetic_order": "none", "dimensions_of_bonding": 3, "is_polar": false, "nearest_neighbours_Å": {"Li–Cl": 2.62, "Cd–Cl": 2.63, "Na–Cl": 2.78}, "neighbours": {"Na": "6 Cl at 2.78 Å [NaCl₆ octahedron, angles 86 to 94°]", "Li": "6 Cl at 2.62 Å [LiCl₆ octahedron]", "Cd": "6 Cl at 2.63 Å [CdCl₆ octahedron]", "Cl1": "3 Li at 2.62 Å and 3 Na at 2.78 Å", "Cl2": "2 Li at 2.62 Å, 1 Cd at 2.63 Å and 2 Na at 2.78 Å"}, "shortest_distances_of_other_pairs_Å": {"Na–Na": 3.77, "Li–Li": 3.77, "Li–Cd": 3.77, "Na–Li": 3.86, "Na–Cd": 3.86}, "lowest_mixture_of_other_formulas": [{"formula": "Na6CdCl8", "space_group": "Fm-3m", "share_of_atoms": 0.5, "formation_energy_eV_per_atom": -1.96, "structure_is_from": "the Materials Project"}, {"formula": "LiCl", "space_group": "Fm-3m", "share_of_atoms": 0.267, "formation_energy_eV_per_atom": -2.071, "structure_is_from": "the Materials Project"}, {"formula": "Li2CdCl4", "space_group": "Imma", "share_of_atoms": 0.233, "formation_energy_eV_per_atom": -1.774, "structure_is_from": "the Materials Project"}], "energy_above_that_mixture_meV_per_atom": 12}, "notes_on_the_results": {"notes": ["Through its 6 Cl, Na shares edges with 4 Na, 4 Li and 2 Cd, and corners with 6 Li. Through its 6 Cl, Li shares edges with 4 Na, 4 Li and 2 Cd, and corners with 6 Na. Through its 6 Cl, Cd shares edges with 6 Na and 6 Li.", "No moments survive from a start with parallel spins.", "The band gap is direct, at Γ. The valence bands are as high at the zone-boundary point k = (0, 0.5, 1), to within 0.01 eV. Here k is in the reciprocal axes of the conventional cell."]}, "run_times": {"relaxation_and_ground_state": ["The learned potential PET-MAD, first guess at the structure, which DFT may not use (15 atoms): 10 s on 4 vCPUs (Intel Xeon).", "r²SCAN single point, 2 runs (15 atoms): 12 s (3×3×3 k-mesh, spin-polarised) and 14 s (5×5×5 k-mesh) on 4 vCPUs (Intel Xeon).", "r²SCAN relaxation (15 atoms, 3×3×3 k-mesh, 4 steps): 8 s on 4 vCPUs (Intel Xeon).", "r²SCAN single point with band energies, 2 runs (15 atoms, 3×3×3 k-mesh): 6 s (bands at 8 k-points) and 9 s (bands at 33 k-points) on 4 vCPUs (Intel Xeon).", "Together these used 3.9 vCPU-minutes."]}}